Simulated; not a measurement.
{"formula": "PdAg4Au4", "space_group": "I4/mmm", "property": "Bader charges", "method": {"name": "r²SCAN, with Bader's analysis of the density", "program": "our DFT code", "known_error": "In our tests on over 100 crystals, our DFT code's and VASP's mean charges of an element differed by 0.01 e in the median, and by about 0.3 e at most, in perchlorates, where our DFT code's match a calculation with all the electrons."}, "notes": ["A Bader charge is not an oxidation state: in a salt it's usually smaller, and in an alloy it also counts how the atoms share the space.", "Our own script averages the atoms' charges, and gives any maximum of the density on a bond between two like atoms of a non-metal or metalloid to those atoms.", "Electrons between the atoms, as in an electride, count as an atom's unless the density has a maximum there.", "The values leave out spin–orbit coupling."], "structure": {"cell": {"a": 8.605, "c": 4.157}, "sites": [["Pd", "2a", 0, 0, 0], ["Ag", "8h", 0.335, 0.335, 0], ["Au", "8i", 0.3301, 0, 0]], "relaxed_in": "r²SCAN", "starting_structure": "a calculated one from the Alexandria database"}, "values": {"mean_charges_e": {"Pd": -0.09, "Ag": 0.21, "Au": -0.19}, "mean_basin_volumes_Å3": {"Pd": 16.6, "Ag": 15.7, "Au": 18.7}}, "ground_state": {"method": "r²SCAN", "program": "our DFT code", "energy_above_hull_meV_per_atom": 11, "magnetic_order": "none"}, "notes_on_the_results": {"notes": ["The remaining notes are on the crystal's structure and ground state.", "Another structure of this formula, one from Alexandria in space group I4/mmm too but with its atoms arranged differently, lies 6 meV per atom below the crystal."]}, "run_times": {"this_property": ["Our DFT code, r²SCAN single point with Bader charges (9 atoms, 648 k-points): 45 s on 4 vCPUs (AMD EPYC)."]}}